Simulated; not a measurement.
{"formula": "VSi2", "space_group": "P6_222", "property": "magnetic moments under pressure", "method": {"name": "r²SCAN, from cells of slightly less and more volume with the shape and atoms relaxed, at 0 K", "program": "dft", "known_error": "In our tests of r²SCAN on three strongly magnetic metals, the net moment's fall with pressure was within 12% of the measured one in two of them, but three times too small in YFe₂, and in 29 crystals whose d ln m/d ln V was 1 or more, another meta-GGA found no magnetic order in half, and typically differed by a factor of two in the rest."}, "caution": "The crystal's structure or ground state is in some doubt; see the notes after the results.", "values": {"log_moment_slope_with_log_volume": 6.2, "hydrostatic_bulk_modulus_GPa": 187}, "measured": ["The measured bulk modulus is 167.2 GPa (quoted by Hou et al., Zeitschrift für Naturforschung A, 2016).", "Crystals usually soften as they warm, so a modulus that is measured at room temperature tends to lie below the true one at 0 K.", "Measured: bulk modulus 167.2 GPa (single crystal, Hill average of measured single-crystal elastic constants)."], "structure": {"cell": {"a": 4.53, "c": 6.325}, "sites": [["V", "3c", 0.5, 0, 0], ["Si", "6i", 0.1626, 0.3252, 0]], "relaxed_in": "r²SCAN", "starting_structure": "a calculated one from the Materials Project"}, "ground_state": {"method": "r²SCAN", "program": "dft", "energy_above_hull_meV_per_atom": 0, "magnetic_order": "ferromagnetic", "kind_of_order_is_decided_in_this_method": false}, "notes_on_the_results": {"notes": ["With 2% less and more volume (steps of 0.02 in ln V), and the shape and atoms relaxed, in the same magnetic order, the pressure changes by +3.91 and −3.58 GPa, which is a bulk modulus of 187 GPa. Each 1% of volume changes a by 0.36% and c by 0.28%.", "The integral of the spin density's size, which is 0.08 μB per atom, changes by −12.17% when squeezed and by +12.62% when stretched, so d ln m/d ln V is 6.20. The net moment changes by −0.021 and +0.022 μB per formula unit.", "The remaining notes are on the crystal's structure and ground state.", "The magnetic order is undecided, since the lowest states are too close to rank with confidence. DFT often gives a metal weak moments that the real one lacks, so this one's may not be real."]}, "run_times": {"this_property": ["r²SCAN relaxation in a fixed cell, 7 runs (9 atoms, 968 k-points, spin-polarised, 3 steps): 25 to 84 s each on 16 vCPUs, summing to 5.2 min."]}}